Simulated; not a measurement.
{"formula": "Y3Zn4Ga4", "space_group": "Immm", "property": "relaxed structure and formation energy", "method": {"name": "r²SCAN", "program": "dft", "known_error": "On alloys and other crystals with few anions or none in our tests, it missed measured formation enthalpies by 0.05 eV per atom and volumes by 1.5% on average. Its competing phases and elements may have used any of our builds. Put on one zero, their energies agreed within 0.13 meV per atom in nine of ten, but about one magnetic run in fifty ended in another state."}, "notes": ["A learned potential took the relaxation's first steps, and DFT finished it. No distortion of lower symmetry was looked for, except any that an order of spins or orbitals brings, so the crystal may be unstable against one.", "The hull is built from a list of measured and predicted phases of these elements, in the same method. Most of those were relaxed by a learned potential and then loosely by DFT, which in a few left the potential's cell as it was.", "In our tests the cohesive energies of 22 transition metals missed by 0.4 eV per atom on average, and a compound carries its elements' errors in proportion.", "The states at the Fermi level are averaged over about 0.1 eV.", "A label such as Y1 counts that element's sites, in the structure's order.", "The formation energy is relative to hcp Y (ferromagnetic in r²SCAN, unlike the real metal; the moments lower that metal by about 40 meV per Y atom), hcp Zn and α-Ga.", "Our list of phases has no other structure of this formula, so none was compared."], "values": {"formation_energy_eV_per_atom": -0.614, "energy_above_hull_meV_per_atom": 0, "cohesive_energy_eV_per_atom": 3.31, "band_gap_eV": 0.0, "states_at_fermi_level_per_eV_per_atom": 0.21, "unenhanced_sommerfeld_coefficient_mJ_per_K2_per_mol_of_atoms": 0.49, "density_g_per_cm3": 6.47, "volume_Å3_per_atom": 18.83, "magnetic_order": "none", "dimensions_of_bonding": 3, "is_polar": false, "nearest_neighbours_Å": {"Zn–Ga": 2.51, "Y–Ga": 3.02, "Y–Zn": 3.06}, "neighbours": {"Y1": "6 Ga (4 at 3.02 and 2 at 3.12 Å) and 8 Zn at 3.43 Å", "Y2": "6 Zn (4 at 3.06 and 2 at 3.22 Å), 6 Ga (2 at 3.07 and 4 at 3.08 Å) and 1 Y at 3.64 Å [2 more Ga at 3.62 Å]", "Zn": "4 Ga (1 at 2.51, 2 at 2.61 and 1 at 2.69 Å), 1 Zn at 2.53 Å and 5 Y (2 at 3.06, 1 at 3.22 and 2 at 3.43 Å) [2 more Zn at 3.35 Å]", "Ga1": "2 Zn at 2.51 Å, 1 Ga at 2.51 Å and 6 Y (2 at 3.02 and 4 at 3.08 Å)", "Ga2": "6 Zn (4 at 2.61 and 2 at 2.69 Å) and 3 Y (2 at 3.07 and 1 at 3.12 Å)"}, "lowest_mixture_of_other_formulas": [{"formula": "YZnGa", "space_group": "P6_3mc", "share_of_atoms": 0.545, "formation_energy_eV_per_atom": -0.677, "structure_is_by_analogy": true}, {"formula": "YZn2Ga2", "space_group": "I4/mmm", "share_of_atoms": 0.455, "formation_energy_eV_per_atom": -0.524, "structure_is_by_analogy": true}], "energy_above_that_mixture_meV_per_atom": -6}, "structure": {"cell": {"a": 4.293, "b": 6.762, "c": 14.267}, "sites": [["Y", "2a", 0, 0, 0], ["Y", "4j", 0.5, 0, 0.3726], ["Zn", "8l", 0, 0.3127, 0.335], ["Ga", "4h", 0, 0.1858, 0.5], ["Ga", "4i", 0, 0, 0.2189]], "relaxed_in": "r²SCAN", "before_relaxation": {"source": "a guess, made by putting other elements into another crystal's structure, and relaxing or resizing it with learned potentials", "space_group": "Immm", "cell": {"a": 4.291, "b": 6.766, "c": 14.271}, "sites": [["Y", "2a", 0, 0, 0], ["Y", "4j", 0.5, 0, 0.3712], ["Zn", "8l", 0, 0.3135, 0.3365], ["Ga", "4h", 0, 0.1854, 0.5], ["Ga", "4i", 0, 0, 0.2183]]}}, "notes_on_the_results": {"notes": ["The relaxed crystal is itself among the listed phases, one built by analogy with a form of Dy₃Zn₄Ga₄.", "No lower state came from starting with parallel spins."]}, "run_times": {"relaxation_and_ground_state": ["The learned potential PET-MAD, first guess at the structure, which DFT may not use (11 atoms): 18 s on 4 vCPUs (Intel Xeon).", "r²SCAN single point, 5 runs (11 atoms): from 10 s (160 k-points, light settings) to 28 s (432 k-points) on 4 vCPUs (AMD EPYC), summing to 87 s.", "r²SCAN relaxation (11 atoms, 192 k-points, 5 steps): 12 s on 16 vCPUs (AMD EPYC).", "r²SCAN single point with band energies (11 atoms, 240 k-points, bands at 171 k-points): 8 s on 16 vCPUs (AMD EPYC).", "Together these used 12 vCPU-minutes."]}}